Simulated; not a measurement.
{"formula": "PtCu6Zn2", "space_group": "C2/m", "property": "plasma frequency and Fermi velocity", "method": {"name": "r²SCAN", "program": "The DFT code and BoltzTraP2 26.3.1", "known_error": "In our tests on 28 metals, its plasma frequencies missed the measured ones by 13% in the median and were mostly too high, most of all in the magnets Fe and FeSn, at 1.7 and 2.6 times the measured."}, "notes": ["BoltzTraP2 interpolated the bands from 3958 irreducible k-points. The sums over the Fermi surface are at 300 K, without spin–orbit coupling. The plasma frequency is Drude's, unscreened. All electrons are taken to have one mean free path λ, which isn't calculated. Correlations that make electrons heavier are left out."], "structure": {"cell": {"a": 8.213, "b": 3.693, "c": 7.758, "beta": 109.16}, "sites": [["Pt", "2a", 0, 0, 0], ["Cu", "4i", 0.0021, 0, 0.3418], ["Cu", "4i", 0.3345, 0, 0.4468], ["Cu", "4i", 0.336, 0, 0.1198], ["Zn", "4i", 0.3284, 0, 0.773]], "relaxed_in": "r²SCAN", "starting_structure": "a calculated one from the Alexandria database"}, "values": {"plasma_frequency_eV": 7.14, "rms_fermi_velocity_1e5_m_per_s": 9.46, "resistivity_times_mean_free_path_1e-16_ohm_m2": 9.5, "lowest_plasma_frequency_eV": 5.76, "highest_plasma_frequency_eV": 7.95, "resistivity_times_mean_free_path_along_best_axis_1e-16_ohm_m2": 7.7, "resistivity_times_mean_free_path_along_worst_axis_1e-16_ohm_m2": 13.7}, "ground_state": {"method": "r²SCAN", "program": "dft", "energy_above_hull_meV_per_atom": 27, "magnetic_order": "none"}, "notes_on_the_results": {"notes": ["The plasma frequency is 7.95 eV at 7° from the normal to the bc plane, 7.51 along b and 5.76 at 7° from c, with a root mean square of 7.14. On their own k-mesh, these sums have 0.27 states per eV and atom at the Fermi level.", "The resistivity times λ is 7.70 × 10⁻¹⁶ Ω m² at 7° from the normal to the bc plane, 8.83 along b and 13.7 at 7° from c, with a harmonic mean of 9.50."]}, "run_times": {"this_property": ["r²SCAN single point with band energies, 11 runs (9 atoms, 480 k-points): from 11 s (bands at 184 k-points) to 22 s (bands at 989 k-points) on 16 vCPUs (AMD EPYC), summing to 3.3 min.", "BoltzTraP2, band interpolation and Boltzmann transport, 3 runs (9 atoms, 6 bands): from 14 s (184 irreducible k-points) to 15 s (1,412 irreducible k-points) on 4 vCPUs (AMD EPYC), summing to 43 s.", "BoltzTraP2, band interpolation and Boltzmann transport (9 atoms, 6 bands, 3,958 irreducible k-points): 41 s on 32 vCPUs (AMD EPYC).", "Together these used 78 vCPU-minutes."]}}